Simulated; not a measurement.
{"formula": "CdCl2", "space_group": "R-3m", "property": "relaxed structure and ground state", "method": {"name": "vdW-DF2", "program": "VASP 6.6.1", "in_general": "The crystal is relaxed with density functional theory in VASP, a plane-wave PAW code, using vdW-DF2, a nonlocal van der Waals functional, with spin. DFT starts from a learned potential's guess (PET-MAD or PET-OMat) where that lies near the starting structure, and from the starting structure too where the guess goes far. A few collinear magnetic orders are tried wherever a moment survives, and the relaxation keeps the starting symmetry unless such an order lowers it. All this is at 0 K, for perfectly ordered crystals, without zero-point energy, spin–orbit coupling or a Hubbard U. VASP gives the energies, forces and stresses, and our own optimiser moves the atoms and the cell, with the stress corrected for the finite cutoff."}, "structure": {"cell": {"a": 3.991, "c": 17.788}, "sites": [["Cd", "3a", 0, 0, 0], ["Cl", "6c", 0, 0, 0.2509]], "relaxed_in": "vdW-DF2", "starting_structure": "a measured one from the Crystallography Open Database", "before_relaxation": {"space_group": "R-3m", "cell": {"a": 3.853, "c": 17.458}, "sites": [["Cd", "3a", 0, 0, 0], ["Cl", "6c", 0, 0, 0.25]]}}, "values": {"volume_Å3_per_atom": 27.26, "density_g_per_cm3": 3.72, "formation_energy_eV_per_atom": -1.294, "band_gap_eV": 2.87, "least_direct_gap_eV": 2.96, "magnetic_order": "none"}, "measured": ["Measured at an unlisted temperature: a = 3.853 Å and c = 17.458 Å (Zeitschrift für Kristallographie 74, 546, 1930; COD 1011332). Cells that old were often given in kX units, and so may be 0.2% too short. The relaxed volume is 9.3% larger. In the measured cell, the relaxed fractional coordinates put every atom within 0.02 Å of its measured place."], "notes_on_the_results": {"notes": ["Relaxed CdCl₂: space group R-3m, 3 atoms in the primitive cell, 27.26 Å³ per atom, 3.72 g/cm³", "Neighbours: Cd has 6 Cl at 2.73 Å [CdCl₆ octahedron, angles 86 to 94°]. Cl has 3 Cd at 2.73 Å. The shortest Cd–Cd distance is 3.99 Å.", "The strongest bonds, judged by their lengths, form layers, and the shortest contact between those is Cl–Cl at 3.78 Å.", "Formation energy: −1.294 eV per atom, from hcp Cd (space group P6_3/mmc) and Cl₂ molecules.", "Magnetism: no moments survive from a start with parallel spins.", "Band gap (vdW-DF2): 2.87 eV, indirect, from the zone-boundary point k = (0, 0.5, 1) to Γ. The least direct gap is 2.96 eV, at Γ. Here k is in the reciprocal axes of the conventional cell."]}, "run_times": {"this_calculation": ["VASP, vdW-DF2 single point (3 atoms, 64 k-points, spin-polarised, light settings): 15 s on 16 vCPUs (Intel Xeon).", "The learned potential PET-OMat, finite-difference Hessian to precondition DFT's relaxation, 2 runs (3 atoms): 8 s each on 4 vCPUs (Intel Xeon).", "VASP, vdW-DF2 relaxation, 2 runs (3 atoms): 51 s (256 k-points, 3 steps) and 74 s (64 k-points, 5 steps) on 16 vCPUs.", "VASP, vdW-DF2 single point with band energies (3 atoms, 108 k-points, bands at 112 k-points): 26 s on 16 vCPUs (Intel Xeon).", "Together these used 45 vCPU-minutes."]}}